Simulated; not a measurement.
{"formula": "CaAg2Ge2", "space_group": "I4/mmm", "property": "orbital make-up of the electronic states", "method": {"name": "r²SCAN, with Löwdin's projections of the states", "program": "our DFT code", "known_error": "In our tests on 61 crystals, our DFT code and VASP agreed within 0.05 eV on a centre and 1 point on a share nine times in ten, but another choice of orbitals often changes a share by 10 to 60% of itself, and typically moves a centre by 0.1 eV, or by 0.3 for an early metal's d and 0.7 for a metal's p."}, "notes": ["Our DFT code projects the states on free atoms' orbitals, made orthogonal by Löwdin's method, and our own script averages over energy, so counts and shares are approximate.", "A shell's centre is the mean energy of the middle 80% of its filled states, over all its element's atoms, and its marks are the means around their 10% and 90% points. Its count includes its share of the bonds, so a formally empty shell has one too.", "Energies are from the Fermi level, and states are counted down to −12 eV, or −17 for Ge 4s and Ge 4p. A shell may have gaps between its marks, so its centre is a mean and needn't be a level. Weight in a distant band can pull a mark far out, and the centre too.", "Densities of states are of both spins, and are converged to about 5%, except beside narrow peaks and in dips. Those at the Fermi level are averaged over about 0.1 eV, so beside a steep edge they take in its tail.", "The rest of the states lies in shells that aren't named, such as most elements' outer s, or in no orbital, as between the atoms. Most metals' empty p shells aren't projected on, so their neighbours' counts and shares take in part of that weight.", "The empty d shell of Ca is projected on for the shares, and not for the counts.", "The d shell of Ca is wide enough to take in part of the neighbours' states, so its weight at the Fermi level can be too high."], "structure": {"cell": {"a": 4.313, "c": 10.952}, "sites": [["Ca", "2a", 0, 0, 0], ["Ag", "4d", 0, 0.5, 0.25], ["Ge", "4e", 0, 0, 0.3907]], "relaxed_in": "r²SCAN", "starting_structure": "a measured one from the Crystallography Open Database"}, "values": {"filled_shells": {"Ag 4d": {"electrons_per_atom": 9.8, "centre_eV": -5.12, "lower_mark_eV": -6.0, "upper_mark_eV": -3.9}, "Ge 4s": {"electrons_per_atom": 1.5, "centre_eV": -8.76, "lower_mark_eV": -10.6, "upper_mark_eV": -2.8}, "Ge 4p": {"electrons_per_atom": 3.5, "centre_eV": -2.83, "lower_mark_eV": -6.5, "upper_mark_eV": -0.6}}, "states_at_the_fermi_level_per_eV_per_atom": 0.27, "mean_states_per_eV_per_atom_in_ranges_from_the_fermi_level": {"−1.5 to 0 eV": 0.45, "−0.3 to 0 eV": 0.3, "0 to 0.3 eV": 0.27, "0 to 1.5 eV": 0.21}, "shares_at_the_fermi_level_percent": {"Ge 4p": 58, "Ca 3d": 15, "Ag 4d": 11, "Ge 4s": 5, "the rest": 10}, "states_at_the_fermi_level_per_eV_per_atom_of_its_element": {"Ca 3d": 0.2, "Ag 4d": 0.073, "Ge 4s": 0.036, "Ge 4p": 0.39}}, "ground_state": {"method": "r²SCAN", "program": "our DFT code", "energy_above_hull_meV_per_atom": 15, "magnetic_order": "none"}, "notes_on_the_results": {"notes": ["Within 1.5 eV of the Fermi level the density of states, per eV and atom and averaged over about 0.1 eV, is highest (0.55) at −1.00 eV. Within 1.5 eV of the Fermi level it is lowest (0.16) at +1.25 eV."]}, "run_times": {"this_property": ["Our DFT code, r²SCAN single point with density of states, 2 runs (5 atoms, 9×9×9 k-mesh, 16×16×16 k-mesh for the density of states): 20 to 28 s each on 4 vCPUs (AMD EPYC).", "Of these, the runs added for the analysis of the shells used 80 vCPU-seconds.", "Of these, the runs added for the analysis of the Fermi level used 1.9 vCPU-minutes."]}}